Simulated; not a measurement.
{"formula": "BaGeTeO6", "space_group": "P-6c2", "property": "point defect", "of": {"defect": "interstitial H"}, "method": {"name": "HSE06 supercell at one k-point, with the atoms held where r²SCAN left them after a search in PBEsol, and corrected for its size", "program": "VASP 6.6.1, with our DFT code for the band gap and the permittivities, and pydefect 0.10.1 for the correction", "known_error": "This sort of defect wasn't checked systematically, but donors' levels deeper than 0.1 eV were 0.3 eV from measured ones on average, and anion vacancies' 0.5 eV."}, "notes": ["Charges from +1 to −1 were calculated, in a supercell of 72 atoms whose images lie 10.2 Å apart. There, at one mean-value k-point, away from Γ, VASP relaxed ten defect structures with PBEsol, and then, with r²SCAN, the best at each charge that the defect held. A relaxation stops, often at its first step in the second functional, once it is predicted to gain under 4 meV more in the first or 8 meV in the second, and that gain is counted. One that runs out of steps may have up to 50 meV left. The size correction (after Kumagai and Oba) uses a static permittivity of 7.7 to 9.7 by axis.", "VASP then ran HSE06 on three of the defect's structures and on the perfect cell, with the atoms held. Those are the states that were stable in r²SCAN or might become so, and the hybrid hasn't tested any other charge. The valence-band top is the perfect cell's highest level, moved by r²SCAN's step from its k-point to the true top, and the gap of 4.9 eV is HSE06's by our DFT code. These values leave out spin–orbit coupling, which hardly changes the ground state's gap.", "Only its likeliest places were calculated, so a lower one may have been missed. Only the nearest neighbours are listed, so longer bonds may be left out.", "The remaining notes are on the crystal's structure and ground state.", "The gap in r²SCAN is typically 20 to 30% too narrow, by our tests."], "caution": "Some of these results are doubtful; see the notes after them.", "structure": {"cell": {"a": 5.109, "c": 11.669}, "sites": [["Ba", "2b", 0, 0, 0.25], ["Ge", "2c", "1/3", "2/3", 0], ["Te", "2e", "2/3", "1/3", 0], ["O", "12l", 0.0039, 0.3885, 0.093]], "relaxed_in": "r²SCAN", "starting_structure": "a calculated one from the Open Quantum Materials Database"}, "values": {"host_band_gap_eV": 4.95, "stable_charges": [1, -1], "further_charges_may_be_stable": true, "transition_levels": [{"charges": "+1/-1", "above_valence_band_eV": 4.01, "below_conduction_band_eV": 0.94}]}, "ground_state": {"method": "r²SCAN", "program": "our DFT code", "energy_above_hull_meV_per_atom": 0, "magnetic_order": "none"}, "notes_on_the_results": {"notes": ["As the Fermi level rises through the gap, the defect's charge goes from +1 to −1. (+1/−1) lies 4.01 eV above the valence-band top and 0.94 eV below the conduction-band bottom. It takes more than one electron at once, but there the charge 0 lies 0.08 eV higher, so near that a negative U isn't shown.", "Counting from the valence-band top, the study from r²SCAN's energies, in the same gap, has (+1/−1) at 4.03 eV.", "At a charge of +1, it has 1 O at 0.99 Å. At a charge of −1, it has 1 O at 0.98 Å, and one O atom has moved 0.8 Å towards it.", "HSE06 often makes so wide a gap too narrow, by a few tenths of an eV or, in the widest, by over 2 eV, so levels may lie further from one edge or both than is given, and one just inside the true gap may be missed."]}, "run_times": {"this_property": ["Our DFT code, r²SCAN single point (18 atoms, 50 k-points): 15 s on 4 vCPUs (AMD EPYC).", "Our DFT code, HSE06 single point with band energies (18 atoms, 32 k-points, bands at 1 k-point): 45 s on 16 vCPUs (AMD EPYC).", "Our DFT code, r²SCAN single point with band energies (18 atoms, 108 k-points, bands at 4 k-points): 20 s on 4 vCPUs (AMD EPYC).", "Our DFT code, r²SCAN DFPT Γ-point phonons, permittivity and Born charges with their ground state (18 atoms, 50 k-points, further k-points of its own for the field's response): 74 s on 16 vCPUs (Intel Xeon).", "pydefect, finite-size charge corrections, 12 runs: 2 to 3 s each on 4 vCPUs, summing to 27 s.", "Its runs, timed or not, include those on the perfect crystal, and the semilocal search for the defect's structures."]}}